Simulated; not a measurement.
{"formula": "KFeRhSe3", "space_group": "P-1", "property": "electric field gradients and quadrupole couplings", "method": {"name": "r²SCAN", "program": "dft", "known_error": "In our tests on 74 crystals, none a known magnet or with a U, 83 quadrupole couplings lay typically 10% from the measured ones, but small ones can be far off, and in four salts with nearly degenerate d orbitals Fe's Mössbauer splittings were mostly 1.6 to 3 times too large."}, "notes": ["The gradients are for atoms at rest. Vzz is the tensor's principal value of largest size. A coupling is the size of eQVzz/h, for the isotope's tabulated quadrupole moment Q (Stone, IAEA, INDC(NDS)-0833, 2021). A site's number counts its element's sites in the structure's order.", "The gradients are those of the magnetic state, whose order, uneven filling of the orbitals or slight distortion can give a site a gradient or an asymmetry that the structure's symmetry forbids. Where it makes a site's atoms differ, the largest is given. An NQR line leaves out the hyperfine field of that order, which would split it.", "The remaining notes are on the crystal's structure and ground state.", "A non-collinear magnetic order, of which none was calculated, may be lower.", "r²SCAN's large moments can open a gap in a chalcogenide or pnictide of Fe, Co or Ni that is really a metal, as FeSe is, though a real gap may also be over twice as wide.", "r²SCAN can choose the wrong magnetic order, or give one to a crystal that really has none."], "caution": "The crystal's structure or ground state is in some doubt; see the notes after the results.", "values": {"sites": {"K": {"Vzz_1e21_V_per_m2": -1.35, "asymmetry": 0.56, "Vzz_axis": "at 58° to its shortest bond (to Se)", "isotope": "39K", "quadrupole_coupling_size_MHz": 1.97, "highest_NQR_line_MHz": 1.03}, "Fe": {"Vzz_1e21_V_per_m2": -6.96, "asymmetry": 0.24}, "Rh": {"Vzz_1e21_V_per_m2": 1.09, "asymmetry": 0.47}, "Se1": {"Vzz_1e21_V_per_m2": 7.0, "asymmetry": 0.38}, "Se2": {"Vzz_1e21_V_per_m2": -10.3, "asymmetry": 0.27}, "Se3": {"Vzz_1e21_V_per_m2": -13.0, "asymmetry": 0.38}}}, "structure": {"cell": {"a": 3.821, "b": 8.394, "c": 9.502, "alpha": 112.98, "beta": 91.46, "gamma": 90.77}, "sites": [["K", "2i", 0.245, 0.2767, 0.2545], ["Fe", "2i", 0.2835, 0.4135, 0.9029], ["Rh", "2i", 0.2348, 0.8289, 0.3473], ["Se", "2i", 0.2207, 0.7354, 0.0507], ["Se", "2i", 0.2567, 0.9686, 0.6299], ["Se", "2i", 0.2669, 0.3702, 0.6389]], "relaxed_in": "r²SCAN", "starting_structure": "a calculated one from the Alexandria database"}, "ground_state": {"method": "r²SCAN", "program": "dft", "energy_above_hull_meV_per_atom": 17, "magnetic_order": "antiferromagnetic"}, "notes_on_the_results": {"notes": ["The remaining notes are on the crystal's structure and ground state.", "The crystal's relaxation began in space group P2_1/m with 12 atoms in the primitive cell, and didn't keep that symmetry.", "Against the structure on which the magnetic orders were first compared, the lowest one's relaxation strains the crystal by up to 2.0% and shifts atoms by up to 0.14 Å."]}, "run_times": {"this_property": ["r²SCAN single point with electric field gradients (24 atoms, 72 k-points, spin-polarised): 65 s on 16 vCPUs (Intel Xeon)."]}}